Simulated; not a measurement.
{"formula": "TiNbCAs", "space_group": "P-6m2", "property": "orbital make-up of the electronic states", "method": {"name": "r²SCAN, with Löwdin's projections of the states", "program": "our DFT code", "known_error": "In our tests on 61 crystals, our DFT code and VASP agreed within 0.05 eV on a centre and 1 point on a share nine times in ten, but another choice of orbitals often changes a share by 10 to 60% of itself, and typically moves a centre by 0.1 eV, or by 0.3 for an early metal's d and 0.7 for a metal's p."}, "notes": ["Our DFT code projects the states on free atoms' orbitals, made orthogonal by Löwdin's method, and our own script averages over energy, so counts and shares are approximate.", "A shell's centre is the mean energy of the middle 80% of its filled states, over all its element's atoms, and its marks are the means around their 10% and 90% points. Its count includes its share of the bonds, so a formally empty shell has one too.", "Energies are from the Fermi level, and states are counted down to −17 eV. A shell may have gaps between its marks, so its centre is a mean and needn't be a level. Weight in a distant band can pull a mark far out, and the centre too.", "Densities of states are of both spins, and are converged to about 5%, except beside narrow peaks and in dips. Those at the Fermi level are averaged over about 0.1 eV, so beside a steep edge they take in its tail.", "The rest of the states lies in shells that aren't named, such as most elements' outer s, or in no orbital, as between the atoms. Most metals' empty p shells aren't projected on, so their neighbours' counts and shares take in part of that weight."], "values": {"filled_shells": {"Ti 3d": {"electrons_per_atom": 2.8, "centre_eV": -2.68, "lower_mark_eV": null, "upper_mark_eV": -0.5}, "Nb 4d": {"electrons_per_atom": 4.1, "centre_eV": null, "lower_mark_eV": null, "upper_mark_eV": -0.7}, "C 2p": {"electrons_per_atom": 3.3, "centre_eV": -3.88, "lower_mark_eV": -5.5, "upper_mark_eV": -2.4}, "As 4s": {"electrons_per_atom": 1.5, "centre_eV": -11.45, "lower_mark_eV": -12.9, "upper_mark_eV": -8.4}, "As 4p": {"electrons_per_atom": 3.6, "centre_eV": -3.55, "lower_mark_eV": -5.9, "upper_mark_eV": -1.0}}, "states_at_the_fermi_level_per_eV_per_atom": 0.24, "mean_states_per_eV_per_atom_in_ranges_from_the_fermi_level": {"−1.5 to 0 eV": 0.44, "−0.3 to 0 eV": 0.3, "0 to 0.3 eV": 0.23, "0 to 1.5 eV": 0.37}, "shares_at_the_fermi_level_percent": {"Nb 4d": 49, "Ti 3d": 38, "As 4p": 6, "C 2p": 4, "As 4s": 1, "the rest": 2}, "states_at_the_fermi_level_per_eV_per_atom_of_its_element": {"Ti 3d": 0.36, "Nb 4d": 0.47, "C 2p": 0.038, "As 4s": 0.012, "As 4p": 0.059}}, "structure": {"cell": {"a": 3.274, "c": 11.861}, "sites": [["Ti", "2g", 0, 0, 0.3493], ["Nb", "2h", "1/3", "2/3", 0.1565], ["C", "2i", "2/3", "1/3", 0.2575], ["As", "1a", 0, 0, 0], ["As", "1d", "1/3", "2/3", 0.5]], "relaxed_in": "r²SCAN", "starting_structure": "a calculated one from the Open Quantum Materials Database"}, "ground_state": {"method": "r²SCAN", "program": "our DFT code", "energy_above_hull_meV_per_atom": 3, "magnetic_order": "none"}, "notes_on_the_results": {"notes": ["Part of Nb 4d lies far down, among the s bands, which pull its lower mark down to −8.7 eV, and can pull its centre too, which comes out at −3.40 eV, so neither is given as a value.", "Part of Ti 3d lies far down, among the s bands, which pull its lower mark down to −7.3 eV, so that isn't given as a value.", "Within 1.5 eV of the Fermi level the density of states, per eV and atom and averaged over about 0.1 eV, is highest (0.62) at −1.05 eV. It stays above half of that from −1.48 to −0.18 eV. Within 1.5 eV of the Fermi level it is lowest (0.22) at +0.25 eV."]}, "run_times": {"this_property": ["Our DFT code, r²SCAN single point with density of states (8 atoms, 432 k-points, 3,174-point k-mesh for the density of states): 51 s on 4 vCPUs (AMD EPYC)."]}}